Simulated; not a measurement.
{"formula": "C26H40P2", "space_group": "P-1", "property": "relaxed structure and formation energy", "method": {"name": "r²SCAN+rVV10", "program": "dft", "known_error": "On molecular and organic crystals with hydrogen in our tests, none with a Hubbard U, it put 14 formation energies 0.1 eV per atom below their measured enthalpies, and made volumes 5% too small, on average. Its competing phases and elements may have used any of our builds. Put on one zero, their energies agreed within 0.13 meV per atom in nine of ten, but about one magnetic run in fifty ended in another state."}, "notes": ["The hull is built from a list of measured and predicted phases of these elements, in the same method. Most of those were relaxed by a learned potential and then loosely by DFT, which in a few left the potential's cell as it was.", "The formation energy leaves out zero-point energy, which matters with so much hydrogen.", "The cohesive energy is relative to free atoms, and not to free molecules.", "An organic compound can lie far above the hull and still keep, since its bonds change only over high barriers.", "The groups are judged by their atoms' distances, and leave out bonds to metals.", "A label such as C1 counts that element's sites, in the structure's order.", "Our list of phases has no other structure of this formula, so none was compared.", "In a crystal of molecules, the gap in r²SCAN+rVV10 was typically 35 to 45% narrower than by G₀W₀ in our tests."], "values": {"formation_energy_eV_per_atom": -0.102, "energy_above_hull_meV_per_atom": 87, "cohesive_energy_eV_per_atom": 4.53, "band_gap_eV": 3.62, "gap_is_direct": true, "least_direct_gap_eV": 3.62, "density_g_per_cm3": 1.18, "volume_Å3_per_atom": 8.57, "magnetic_order": "none", "covalent_groups_of_non_metals_per_formula_unit": {"C26H40P2": 1}, "dimensions_of_bonding": 0, "is_polar": false, "nearest_neighbours_Å": {"C–H": 1.08, "C–C": 1.39, "C–P": 1.84}, "neighbours": {"C1, C2, C3 and C5": "1 H at 1.08 to 1.09 Å and 2 C at 1.39 to 1.40 Å (C–C–C 120 to 122°)", "C4, C6, C8 and C11": "3 H at 1.09 to 1.10 Å and 1 C at 1.52 to 1.53 Å", "C7": "3 C (1 at 1.40, 1 at 1.41 and 1 at 1.50 Å)", "C9": "2 C at 1.40 and 1.41 Å (118° apart) and 1 P at 1.84 Å", "C10 and C13": "1 H at 1.10 Å, 2 C at 1.52 to 1.53 Å (C–C–C 111°) and 1 P at 1.86 to 1.87 Å", "C12": "2 H at 1.09 Å (107° apart) and 2 C at 1.50 and 1.54 Å (C–C–C 111°)", "H1, H2, H3, H4, H5, H6, H7, H8, H9, H10, H11, H12, H13, H14, H15, H16, H17, H18, H19 and H20": "1 C at 1.08 to 1.10 Å", "P": "3 C (1 at 1.84, 1 at 1.86 and 1 at 1.87 Å)"}, "lowest_mixture_of_other_formulas": [{"formula": "CH4", "space_group": "I-43m", "share_of_atoms": 0.735, "formation_energy_eV_per_atom": -0.258, "structure_is_from": "the Materials Project"}, {"formula": "C", "share_of_atoms": 0.235}, {"formula": "P", "share_of_atoms": 0.029}], "energy_above_that_mixture_meV_per_atom": 87}, "structure": {"cell": {"a": 6.923, "b": 7.146, "c": 12.605, "alpha": 89.74, "beta": 77.59, "gamma": 73.47}, "sites": [["C", "2i", 0.0149, 0.1997, 0.1021], ["C", "2i", 0.0376, 0.7532, 0.7865], ["C", "2i", 0.1081, 0.6939, 0.9638], ["C", "2i", 0.1643, 0.7901, 0.4545], ["C", "2i", 0.2131, 0.6011, 0.7425], ["C", "2i", 0.2789, 0.4358, 0.3893], ["C", "2i", 0.2864, 0.5422, 0.9204], ["C", "2i", 0.3323, 0.1156, 0.6612], ["C", "2i", 0.3414, 0.4946, 0.8075], ["C", "2i", 0.3425, 0.6232, 0.3915], ["C", "2i", 0.4229, 0.0101, 0.8389], ["C", "2i", 0.4202, 0.4455, 0.9961], ["C", "2i", 0.495, 0.0874, 0.7289], ["H", "2i", 0.0567, 0.1636, 0.2659], ["H", "2i", 0.0391, 0.8324, 0.4111], ["H", "2i", 0.0687, 0.7292, 0.051], ["H", "2i", 0.1006, 0.7461, 0.5346], ["H", "2i", 0.1496, 0.0791, 0.0671], ["H", "2i", 0.1533, 0.4553, 0.3466], ["H", "2i", 0.1895, 0.2259, 0.7009], ["H", "2i", 0.2125, 0.9193, 0.4673], ["H", "2i", 0.2239, 0.3969, 0.4722], ["H", "2i", 0.2524, 0.5665, 0.6554], ["H", "2i", 0.2849, 0.1166, 0.8863], ["H", "2i", 0.2939, -0.0213, 0.653], ["H", "2i", 0.3239, 0.4462, 0.0773], ["H", "2i", 0.383, 0.8752, 0.8279], ["H", "2i", 0.3846, 0.1594, 0.5794], ["H", "2i", 0.3633, 0.0212, 0.3144], ["H", "2i", 0.4073, 0.3132, 0.348], ["H", "2i", 0.4724, 0.5986, 0.4317], ["H", "2i", 0.4582, 0.0207, 0.1136], ["H", "2i", 0.5028, 0.2932, 0.9692], ["P", "2i", 0.4146, 0.6954, 0.2499]], "relaxed_in": "r²SCAN+rVV10", "before_relaxation": {"source": "a measured one from the Crystallography Open Database", "space_group": "P-1", "cell": {"a": 7.131, "b": 7.264, "c": 12.73, "alpha": 88.78, "beta": 78.17, "gamma": 72.01}, "sites": [["C", "2i", 0.0103, 0.2019, 0.1057], ["C", "2i", 0.0412, 0.7521, 0.7849], ["C", "2i", 0.1126, 0.6938, 0.9607], ["C", "2i", 0.1702, 0.7877, 0.447], ["C", "2i", 0.2149, 0.6024, 0.743], ["C", "2i", 0.2808, 0.4406, 0.3787], ["C", "2i", 0.2895, 0.5441, 0.9198], ["C", "2i", 0.3309, 0.1291, 0.6624], ["C", "2i", 0.3425, 0.4963, 0.8085], ["C", "2i", 0.3449, 0.6216, 0.3847], ["C", "2i", 0.4155, 0.0186, 0.8401], ["C", "2i", 0.4224, 0.4475, 0.9965], ["C", "2i", 0.4886, 0.0945, 0.7314], ["H", "2i", 0.0421, 0.1771, 0.2612], ["H", "2i", 0.0638, 0.83, 0.4056], ["H", "2i", 0.0758, 0.725, 0.0357], ["H", "2i", 0.1161, 0.7432, 0.5165], ["H", "2i", 0.1292, 0.0997, 0.0763], ["H", "2i", 0.1708, 0.4678, 0.3396], ["H", "2i", 0.2078, 0.2296, 0.6977], ["H", "2i", 0.2188, 0.8964, 0.4588], ["H", "2i", 0.2346, 0.4033, 0.4515], ["H", "2i", 0.2483, 0.5709, 0.668], ["H", "2i", 0.2967, 0.118, 0.8803], ["H", "2i", 0.3002, 0.0086, 0.6533], ["H", "2i", 0.3377, 0.4486, 0.0687], ["H", "2i", 0.3799, 0.9016, 0.8287], ["H", "2i", 0.3831, 0.1714, 0.5919], ["H", "2i", 0.3911, 0.0115, 0.3065], ["H", "2i", 0.3957, 0.3344, 0.341], ["H", "2i", 0.4619, 0.5919, 0.4211], ["H", "2i", 0.4771, 0.0125, 0.119], ["H", "2i", 0.4941, 0.3108, 0.9718], ["P", "2i", 0.4197, 0.6976, 0.2459]]}}, "measured": ["Measured at 120 K: a = 7.131 Å, b = 7.264 Å, c = 12.730 Å, α = 88.78°, β = 78.17° and γ = 72.01° (Comanescu and Iluc, Inorganic chemistry, 2014; COD 4340659). The relaxed volume is 5.0% smaller. In the measured cell, the relaxed fractional coordinates put every atom but H within 0.14 Å of its measured place, and every H within 0.27 Å. A measured place of H is often rough, above all where it was found with X-rays, which hardly see H and put it too near the atom that it is bonded to."], "notes_on_the_results": {"notes": ["DFT reaches this structure both by itself and after a learned potential has taken the relaxation's first steps. No distortion of lower symmetry was looked for, except any that an order of spins or orbitals brings, so the crystal may be unstable against one.", "The strongest bonds, judged by their lengths, form separate C₂₆H₄₀P₂ groups, and the shortest contact between those is H–H at 2.23 Å. Between atoms other than H it is C–C at 3.24 Å.", "The formation energy is relative to graphite, H₂ molecules and black P (measured enthalpies usually start from red P or else from white P, which lies higher).", "No moments survive from a start with parallel spins.", "The band gap is direct, at the zone-boundary point k = (0, 0.5, 0). The conduction bands are as low at the zone-boundary point k = (0, 0.5, −0.5), to within 0.01 eV. Here k is in the reciprocal axes of the conventional cell."]}, "run_times": {"relaxation_and_ground_state": ["The learned potential PET-MAD, first guess at the structure, which DFT may not use (68 atoms): 43 s on 4 vCPUs (Intel Xeon).", "r²SCAN+rVV10 single point, 2 runs (68 atoms, 18 k-points, spin-polarised): 13 to 14 s each on 16 vCPUs (AMD EPYC).", "r²SCAN+rVV10 relaxation, 5 runs (68 atoms): from 11 s (12 k-points, 6 steps) to 26 s (18 k-points, 12 steps) on 16 vCPUs (AMD EPYC), summing to 91 s.", "r²SCAN+rVV10 single point with band energies, 2 runs (68 atoms, 24 k-points): 20 s (bands at 59 k-points) and 30 s (bands at 103 k-points) on 16 vCPUs (AMD EPYC).", "Together these used 48 vCPU-minutes."]}}